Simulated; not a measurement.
{"formula": "Cs3Bi2I6Cl3", "space_group": "P-3m1", "property": "relaxed structure and ground state", "method": {"name": "revPBE", "program": "dft", "in_general": "The crystal is relaxed with density functional theory in a plane-wave PAW code, using revPBE, a GGA functional, with spin. DFT starts from a learned potential's guess (PET-MAD or PET-OMat) where that lies near the starting structure, and from the starting structure too where the guess goes far. A few collinear magnetic orders are tried wherever a moment survives, and the relaxation keeps the starting symmetry unless such an order lowers it. All this is at 0 K, for perfectly ordered crystals, without zero-point energy, spin–orbit coupling, a Hubbard U or long-range dispersion forces.", "caveats": ["Spin–orbit coupling, which is left out, may narrow this gap. In our tests on 266 insulators with bismuth, pooled over methods from PBE and r²SCAN to hybrids and G₀W₀, it took 0.45 eV off the gap in the median, and up to 1.7."]}, "structure": {"cell": {"a": 8.651, "c": 11.462}, "sites": [["Cs", "1a", 0, 0, 0], ["Cs", "2d", "1/3", "2/3", 0.2557], ["Bi", "2d", "1/3", "2/3", 0.8463], ["I", "6i", 0.1683, 0.8317, 0.7033], ["Cl", "3e", 0.5, 0, 0]], "relaxed_in": "revPBE", "starting_structure": "a calculated one, made by putting other elements into a structure from the Materials Project or the Crystallography Open Database and relaxing it with the learned potential PET-OMat", "before_relaxation": {"space_group": "P-3m1", "cell": {"a": 8.418, "c": 10.367}, "sites": [["Cs", "1a", 0, 0, 0], ["Cs", "2d", "1/3", "2/3", 0.3162], ["Bi", "2d", "1/3", "2/3", 0.8423], ["I", "6i", 0.1659, 0.8341, 0.679], ["Cl", "3e", 0.5, 0, 0]]}}, "values": {"volume_Å3_per_atom": 53.06, "density_g_per_cm3": 3.77, "formation_energy_eV_per_atom": -1.133, "band_gap_eV": 2.36, "least_direct_gap_eV": 2.41, "magnetic_order": "none"}, "notes_on_the_results": {"notes": ["Relaxed Cs₃Bi₂I₆Cl₃: space group P-3m1, 14 atoms in the primitive cell, 53.06 Å³ per atom, 3.77 g/cm³", "Neighbours: Cs1 has 6 I at 4.23 Å and 6 Cl at 4.33 Å [CsI₆Cl₆ cuboctahedron]. Cs2 has 3 Cl at 3.85 Å and 6 I at 4.35 Å. Bi has 3 I at 2.97 Å and 3 Cl at 3.06 Å. I has 1 Bi at 2.97 Å and 3 Cs (1 at 4.23 and 2 at 4.35 Å). Cl has 2 Bi at 3.06 Å (180° apart) and 4 Cs (2 at 3.85 and 2 at 4.33 Å).", "The strongest bonds, judged by their lengths, form layers, and the shortest contact between those is I–I at 5.30 Å.", "DFT ends in this structure from a learned potential's guess, which lay near the starting structure.", "Formation energy: −1.133 eV per atom, from bcc Cs (space group Im-3m), rhombohedral Bi (space group R-3m), solid I₂ (space group Cmce) and Cl₂ molecules.", "Magnetism: no moments survive from a start with parallel spins.", "Band gap (revPBE): 2.36 eV, indirect, from A to Γ. At their nearest, the two edges' k-points lie 0.27 Å⁻¹ apart. The least direct gap is 2.41 eV, at a point near k = (0, 0, 0.13). Spin–orbit coupling, which is left out, may narrow this gap. In our tests on 266 insulators with bismuth, pooled over methods from PBE and r²SCAN to hybrids and G₀W₀, it took 0.45 eV off the gap in the median, and up to 1.7. Here k is in the reciprocal axes of the conventional cell."]}, "run_times": {"this_calculation": ["The learned potential PET-MAD, first guess at the structure, which DFT may not use (14 atoms): 13 s on 4 vCPUs (Intel Xeon).", "revPBE single point (14 atoms, 18 k-points, spin-polarised): 12 s on 4 vCPUs (AMD EPYC).", "revPBE relaxation, 2 runs (14 atoms, 18 k-points): 9 s (2 steps) and 34 s (12 steps) on 4 vCPUs (AMD EPYC).", "revPBE relaxation (14 atoms, 72 k-points, 2 steps): 21 s on 16 vCPUs (Intel Xeon).", "revPBE single point with band energies, 3 runs (14 atoms, 18 k-points): from 10 s (bands at 9 k-points) to 19 s (bands at 35 k-points) on 4 vCPUs (AMD EPYC), summing to 39 s.", "Together these used 13 vCPU-minutes."]}}